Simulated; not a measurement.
{"material": "amorphous Si₀.₈Ca₀.₂O₁.₃₁N₀.₃₃ on GaN", "family": "amorphous insulators on GaN and silicon carbide", "design": {"channel": "GaN", "host": "Si", "guest": "Ca", "share": 0.2, "nitrogen": 0.2}, "what": "one periodic stack of amorphous Si₀.₈Ca₀.₂O₁.₃₁N₀.₃₃ and GaN(0001), with two interfaces", "formula": "Ca10Ga120H18N138O72Si40", "method": "Quenched from the melt with the learned potential PET-MAD, and partly relaxed in r²SCAN with the channel's inner planes held. The barriers use this stack's line-up, HSE06 edges for the channel, and dielectric-dependent PBE0 edges for the vibrating glass. The channel is two mirrored halves, whose backs are capped with hydrogen and face each other across a gap.", "check_against_measurements": {"summary": "Barriers for holes were compared with 18 photoemission values from three groups, mostly of simple oxides on GaN. A change of insulator within one group's values was 0.63 eV off, against 1.03 eV for predicting no change, but among the metal oxides alone it was hardly better than predicting no change. Barriers for electrons failed the same check (1.6 eV off, no better than no change), and oxynitrides, the interface's own dipole and the other properties are unchecked.", "properties": {"barrier for holes": {"bar": "missed, with an error in a change of 0.63 eV, where 0.5 was allowed and predicting no change gives 1.03", "least_change_taken_as_resolved": "0.65 eV"}}, "failed": {"barrier for electrons": "an error in a change of 1.63 eV, against a bar of 0.50 and 1.60 for predicting no change"}}, "known_limit": "Against 12 measured cases on GaN and SiC, ten of this method's conduction edges were within about 0.8 eV, as often high as low. MgO's was about 3 eV too low, and that of an oxide of Al and Ti 1.5 eV too high. So a change in the barrier for electrons between insulators was no better than predicting none.", "caveats": ["By our own rule, a cell is partly crystallised if its cations' strongest Bragg peak is over half a perfect crystal's. Glassy ones have 0.15 to 0.4 of it, and some lie between.", "The hybrid's gaps of these glasses can miss those of real films by about 2 eV either way. Silica's is 9.9 eV against a measured 8.9 (Afanas'ev and Stesmans, 2000), and MgO's barriers on GaN are 2.3 eV for holes and 0.1 for electrons, against a measured 1.2 and 2.8 (Supardan and colleagues, 2019)."], "against_photoemission": "This very pair wasn't compared. In the check's SiO₂ on GaN, the barrier for holes is within 0.1 eV of the median of 2 series of measurements (whose values span 1.2 eV). Nitrogen moves the valence edge, and this design may miss by another amount.", "quench_ps": 13.8, "partly_crystallised": false, "strongest_bragg_peak_of_the_cations": 0.201, "barriers_ev": {"electrons": null, "holes": null}, "r2scan_gap_at_one_k_point_ev": 0.139, "largest_force_left_ev_angstrom": 0.116, "structure_from_learned_potential": {"lattice_angstrom": [[9.567, 5.524, 0.0], [-9.567, 5.524, 0.0], [0.0, 0.0, 48.397]], "sites_fractional": [["Ga", 0.005, 0.5005, 0.5826], ["Ga", 0.1664, 0.8381, 0.5788], ["Ga", 0.9972, 0.996, 0.5787], ["Ga", 0.1783, 0.3485, 0.5851], ["Ga", 0.3384, 0.6738, 0.578], ["Ga", 0.3313, 0.1629, 0.5736], ["Ga", 0.5031, 0.4949, 0.5779], ["Ga", 0.6637, 0.8353, 0.578], ["Ga", 0.499, 0.999, 0.5794], ["Ga", 0.6695, 0.3271, 0.5774], ["Ga", 0.8376, 0.6652, 0.5793], ["Ga", 0.8403, 0.1644, 0.5808], ["N", 0.1658, 0.6685, 0.5673], ["N", 0.3341, 0.0002, 0.5641], ["N", 0.1664, 0.1722, 0.5699], ["N", 0.34, 0.5034, 0.5666], ["N", 0.501, 0.8377, 0.5641], ["N", 0.5007, 0.3291, 0.565], ["N", 0.6682, 0.6645, 0.5677], ["N", 0.8354, 0.9984, 0.5652], ["N", 0.672, 0.1617, 0.5667], ["N", 0.8371, 0.4973, 0.5673], ["N", 0.998, 0.8328, 0.5648], ["N", 0.0079, 0.3356, 0.5687], ["Ga", 0.1658, 0.6664, 0.5265], ["Ga", 0.3336, 0.9984, 0.5245], ["Ga", 0.1647, 0.168, 0.5263], ["Ga", 0.3335, 0.5001, 0.5261], ["Ga", 0.5001, 0.8341, 0.525], ["Ga", 0.5012, 0.3338, 0.5246], ["Ga", 0.6675, 0.667, 0.5262], ["Ga", 0.8332, 0.0001, 0.5256], ["Ga", 0.6676, 0.1647, 0.5262], ["Ga", 0.8352, 0.5002, 0.5264], ["Ga", 0.9998, 0.8333, 0.5253], ["Ga", 0.0012, 0.3339, 0.5275], ["N", 0.0, 0.5, 0.5129], ["N", 0.1667, 0.8333, 0.5129], ["N", 0.0, 0.0, 0.5129], ["N", 0.1667, 0.3333, 0.5129], ["N", 0.3333, 0.6667, 0.5129], ["N", 0.3333, 0.1667, 0.5129], ["N", 0.5, 0.5, 0.5129], ["N", 0.6667, 0.8333, 0.5129], ["N", 0.5, 0.0, 0.5129], ["N", 0.6667, 0.3333, 0.5129], ["N", 0.8333, 0.6667, 0.5129], ["N", 0.8333, 0.1667, 0.5129], ["Ga", 0.0, 0.5, 0.4724], ["Ga", 0.1667, 0.8333, 0.4724], ["Ga", 0.0, 0.0, 0.4724], ["Ga", 0.1667, 0.3333, 0.4724], ["Ga", 0.3333, 0.6667, 0.4724], ["Ga", 0.3333, 0.1667, 0.4724], ["Ga", 0.5, 0.5, 0.4724], ["Ga", 0.6667, 0.8333, 0.4724], ["Ga", 0.5, 0.0, 0.4724], ["Ga", 0.6667, 0.3333, 0.4724], ["Ga", 0.8333, 0.6667, 0.4724], ["Ga", 0.8333, 0.1667, 0.4724], ["N", 0.1667, 0.6667, 0.4592], ["N", 0.3333, 1.0, 0.4592], ["N", 0.1667, 0.1667, 0.4592], ["N", 0.3333, 0.5, 0.4592], ["N", 0.5, 0.8333, 0.4592], ["N", 0.5, 0.3333, 0.4592], ["N", 0.6667, 0.6667, 0.4592], ["N", 0.8333, 1.0, 0.4592], ["N", 0.6667, 0.1667, 0.4592], ["N", 0.8333, 0.5, 0.4592], ["N", 0.0, 0.8333, 0.4592], ["N", 1.0, 0.3333, 0.4592], ["Ga", 0.1667, 0.6667, 0.4187], ["Ga", 0.3333, 1.0, 0.4187], ["Ga", 0.1667, 0.1667, 0.4187], ["Ga", 0.3333, 0.5, 0.4187], ["Ga", 0.5, 0.8333, 0.4187], ["Ga", 0.5, 0.3333, 0.4187], ["Ga", 0.6667, 0.6667, 0.4187], ["Ga", 0.8333, 1.0, 0.4187], ["Ga", 0.6667, 0.1667, 0.4187], ["Ga", 0.8333, 0.5, 0.4187], ["Ga", 0.0, 0.8333, 0.4187], ["Ga", 1.0, 0.3333, 0.4187], ["N", 0.0, 0.5, 0.4055], ["N", 0.1667, 0.8333, 0.4055], ["N", 0.0, 0.0, 0.4055], ["N", 0.1667, 0.3333, 0.4055], ["N", 0.3333, 0.6667, 0.4055], ["N", 0.3333, 0.1667, 0.4055], ["N", 0.5, 0.5, 0.4055], ["N", 0.6667, 0.8333, 0.4055], ["N", 0.5, 0.0, 0.4055], ["N", 0.6667, 0.3333, 0.4055], ["N", 0.8333, 0.6667, 0.4055], ["N", 0.8333, 0.1667, 0.4055], ["Ga", 0.0, 0.5, 0.3651], ["Ga", 0.1667, 0.8333, 0.3651], ["Ga", 0.0, 0.0, 0.3651], ["Ga", 0.1667, 0.3333, 0.3651], ["Ga", 0.3333, 0.6667, 0.3651], ["Ga", 0.3333, 0.1667, 0.3651], ["Ga", 0.5, 0.5, 0.3651], ["Ga", 0.6667, 0.8333, 0.3651], ["Ga", 0.5, 0.0, 0.3651], ["Ga", 0.6667, 0.3333, 0.3651], ["Ga", 0.8333, 0.6667, 0.3651], ["Ga", 0.8333, 0.1667, 0.3651], ["N", 0.1667, 0.6667, 0.3519], ["N", 0.3333, 1.0, 0.3519], ["N", 0.1667, 0.1667, 0.3519], ["N", 0.3333, 0.5, 0.3519], ["N", 0.5, 0.8333, 0.3519], ["N", 0.5, 0.3333, 0.3519], ["N", 0.6667, 0.6667, 0.3519], ["N", 0.8333, 1.0, 0.3519], ["N", 0.6667, 0.1667, 0.3519], ["N", 0.8333, 0.5, 0.3519], ["N", 0.0, 0.8333, 0.3519], ["N", 1.0, 0.3333, 0.3519], ["H", 0.3333, 1.0, 0.3308], ["H", 0.1667, 0.1667, 0.3308], ["H", 0.3333, 0.5, 0.3308], ["H", 0.5, 0.8333, 0.3308], ["H", 0.6667, 0.6667, 0.3308], ["H", 0.6667, 0.1667, 0.3308], ["H", 0.8333, 0.5, 0.3308], ["H", 0.0, 0.8333, 0.3308], ["H", 1.0, 0.3333, 0.3308], ["Ga", 0.9961, 0.5018, 0.0019], ["Ga", 0.1653, 0.8367, 0.9973], ["Ga", 0.0039, 0.0018, 0.9997], ["Ga", 0.1671, 0.3356, 0.0062], ["Ga", 0.3324, 0.6794, 0.9972], ["Ga", 0.337, 0.1746, 0.999], ["Ga", 0.5028, 0.5017, 0.005], ["Ga", 0.6667, 0.8385, 0.0002], ["Ga", 0.5015, 0.0034, 0.9996], ["Ga", 0.6695, 0.3321, 0.0038], ["Ga", 0.8315, 0.6629, 0.0008], ["Ga", 0.8385, 0.169, 0.9985], ["N", 0.1648, 0.6698, 0.0127], ["N", 0.3332, 0.0053, 0.0119], ["N", 0.1708, 0.1714, 0.0139], ["N", 0.3354, 0.5074, 0.0103], ["N", 0.499, 0.8366, 0.0132], ["N", 0.5032, 0.3366, 0.0146], ["N", 0.6665, 0.6704, 0.0131], ["N", 0.8376, 0.0025, 0.0126], ["N", 0.6715, 0.1655, 0.0137], ["N", 0.8308, 0.5, 0.0162], ["N", 0.9979, 0.832, 0.0127], ["N", 0.0019, 0.3361, 0.0138], ["Ga", 0.1666, 0.668, 0.0531], ["Ga", 0.333, 0.0001, 0.0528], ["Ga", 0.1671, 0.1654, 0.0544], ["Ga", 0.3339, 0.5028, 0.0544], ["Ga", 0.4999, 0.8341, 0.0534], ["Ga", 0.5001, 0.3323, 0.0549], ["Ga", 0.6687, 0.6689, 0.0542], ["Ga", 0.8344, 0.0007, 0.0532], ["Ga", 0.6674, 0.1654, 0.0539], ["Ga", 0.8333, 0.5004, 0.0552], ["Ga", 0.0005, 0.833, 0.0532], ["Ga", 0.998, 0.3331, 0.0545], ["N", 0.0, 0.5, 0.0669], ["N", 0.1667, 0.8333, 0.0669], ["N", 0.0, 0.0, 0.0669], ["N", 0.1667, 0.3333, 0.0669], ["N", 0.3333, 0.6667, 0.0669], ["N", 0.3333, 0.1667, 0.0669], ["N", 0.5, 0.5, 0.0669], ["N", 0.6667, 0.8333, 0.0669], ["N", 0.5, 0.0, 0.0669], ["N", 0.6667, 0.3333, 0.0669], ["N", 0.8333, 0.6667, 0.0669], ["N", 0.8333, 0.1667, 0.0669], ["Ga", 0.0, 0.5, 0.1073], ["Ga", 0.1667, 0.8333, 0.1073], ["Ga", 0.0, 0.0, 0.1073], ["Ga", 0.1667, 0.3333, 0.1073], ["Ga", 0.3333, 0.6667, 0.1073], ["Ga", 0.3333, 0.1667, 0.1073], ["Ga", 0.5, 0.5, 0.1073], ["Ga", 0.6667, 0.8333, 0.1073], ["Ga", 0.5, 0.0, 0.1073], ["Ga", 0.6667, 0.3333, 0.1073], ["Ga", 0.8333, 0.6667, 0.1073], ["Ga", 0.8333, 0.1667, 0.1073], ["N", 0.1667, 0.6667, 0.1206], ["N", 0.3333, 1.0, 0.1206], ["N", 0.1667, 0.1667, 0.1206], ["N", 0.3333, 0.5, 0.1206], ["N", 0.5, 0.8333, 0.1206], ["N", 0.5, 0.3333, 0.1206], ["N", 0.6667, 0.6667, 0.1206], ["N", 0.8333, 1.0, 0.1206], ["N", 0.6667, 0.1667, 0.1206], ["N", 0.8333, 0.5, 0.1206], ["N", 0.0, 0.8333, 0.1206], ["N", 1.0, 0.3333, 0.1206], ["Ga", 0.1667, 0.6667, 0.161], ["Ga", 0.3333, 1.0, 0.161], ["Ga", 0.1667, 0.1667, 0.161], ["Ga", 0.3333, 0.5, 0.161], ["Ga", 0.5, 0.8333, 0.161], ["Ga", 0.5, 0.3333, 0.161], ["Ga", 0.6667, 0.6667, 0.161], ["Ga", 0.8333, 1.0, 0.161], ["Ga", 0.6667, 0.1667, 0.161], ["Ga", 0.8333, 0.5, 0.161], ["Ga", 0.0, 0.8333, 0.161], ["Ga", 1.0, 0.3333, 0.161], ["N", 0.0, 0.5, 0.1742], ["N", 0.1667, 0.8333, 0.1742], ["N", 0.0, 0.0, 0.1742], ["N", 0.1667, 0.3333, 0.1742], ["N", 0.3333, 0.6667, 0.1742], ["N", 0.3333, 0.1667, 0.1742], ["N", 0.5, 0.5, 0.1742], ["N", 0.6667, 0.8333, 0.1742], ["N", 0.5, 0.0, 0.1742], ["N", 0.6667, 0.3333, 0.1742], ["N", 0.8333, 0.6667, 0.1742], ["N", 0.8333, 0.1667, 0.1742], ["Ga", 0.0, 0.5, 0.2147], ["Ga", 0.1667, 0.8333, 0.2147], ["Ga", 0.0, 0.0, 0.2147], ["Ga", 0.1667, 0.3333, 0.2147], ["Ga", 0.3333, 0.6667, 0.2147], ["Ga", 0.3333, 0.1667, 0.2147], ["Ga", 0.5, 0.5, 0.2147], ["Ga", 0.6667, 0.8333, 0.2147], ["Ga", 0.5, 0.0, 0.2147], ["Ga", 0.6667, 0.3333, 0.2147], ["Ga", 0.8333, 0.6667, 0.2147], ["Ga", 0.8333, 0.1667, 0.2147], ["N", 0.1667, 0.6667, 0.2279], ["N", 0.3333, 1.0, 0.2279], ["N", 0.1667, 0.1667, 0.2279], ["N", 0.3333, 0.5, 0.2279], ["N", 0.5, 0.8333, 0.2279], ["N", 0.5, 0.3333, 0.2279], ["N", 0.6667, 0.6667, 0.2279], ["N", 0.8333, 1.0, 0.2279], ["N", 0.6667, 0.1667, 0.2279], ["N", 0.8333, 0.5, 0.2279], ["N", 0.0, 0.8333, 0.2279], ["N", 1.0, 0.3333, 0.2279], ["H", 0.3333, 1.0, 0.249], ["H", 0.1667, 0.1667, 0.249], ["H", 0.3333, 0.5, 0.249], ["H", 0.5, 0.8333, 0.249], ["H", 0.6667, 0.6667, 0.249], ["H", 0.6667, 0.1667, 0.249], ["H", 0.8333, 0.5, 0.249], ["H", 0.0, 0.8333, 0.249], ["H", 1.0, 0.3333, 0.249], ["O", 0.8908, 0.0604, 0.9168], ["Si", 0.6221, 0.8728, 0.7413], ["O", 0.8897, 0.6379, 0.7738], ["Si", 0.9196, 0.2821, 0.771], ["O", 0.2881, 0.9109, 0.6607], ["Si", 0.1238, 0.957, 0.9424], ["O", 0.9411, 0.9448, 0.6182], ["Si", 0.1406, 0.4835, 0.6407], ["N", 0.7258, 0.1943, 0.919], ["O", 0.9074, 0.9259, 0.8742], ["O", 0.8724, 0.1788, 0.9618], ["Ca", 0.7897, 0.7334, 0.7256], ["Si", 0.2274, 0.7528, 0.9407], ["O", 0.4493, 0.0077, 0.6152], ["Si", 0.3939, 0.4696, 0.6393], ["Si", 0.6043, 0.1728, 0.9435], ["Ca", 0.2334, 0.4381, 0.8486], ["O", 0.1831, 0.8154, 0.8623], ["O", 0.3793, 0.2572, 0.9645], ["Si", 0.5383, 0.4204, 0.75], ["O", 0.6871, 0.6026, 0.6878], ["N", 0.1576, 0.5547, 0.8804], ["Si", 0.8197, 0.9951, 0.6941], ["O", 0.4777, 0.7091, 0.7391], ["Si", 0.5621, 0.4476, 0.6864], ["Si", 0.3057, 0.2135, 0.6697], ["O", 0.6161, 0.3741, 0.6622], ["Si", 0.8132, 0.9823, 0.6294], ["Si", 0.4989, 0.1873, 0.7138], ["N", 0.0241, 0.2542, 0.8295], ["O", 0.6832, 0.3589, 0.8719], ["N", 0.2867, 0.302, 0.8157], ["Si", 0.3191, 0.7888, 0.6716], ["O", 0.3579, 0.1394, 0.6929], ["N", 0.8923, 0.171, 0.6943], ["Si", 0.7998, 0.4801, 0.7865], ["O", 0.0685, 0.0273, 0.9644], ["N", 0.6562, 0.8679, 0.6157], ["O", 0.0981, 0.603, 0.931], ["O", 0.8407, 0.2542, 0.7413], ["Si", 0.1175, 0.4912, 0.9124], ["O", 0.2899, 0.821, 0.9098], ["Si", 0.0308, 0.7172, 0.754], ["N", 0.5448, 0.3622, 0.7176], ["O", 0.5135, 0.5935, 0.9398], ["O", 0.1371, 0.6598, 0.7555], ["N", 0.1599, 0.9039, 0.6145], ["Si", 0.1173, 0.2296, 0.805], ["Si", 0.3507, 0.191, 0.822], ["Ca", 0.346, 0.849, 0.7467], ["O", 0.4729, 0.6578, 0.7926], ["O", 0.2451, 0.4822, 0.9287], ["Si", 0.2012, 0.3053, 0.7472], ["O", 0.567, 0.9519, 0.7613], ["Ca", 0.5625, 0.1385, 0.7816], ["O", 0.7798, 0.2634, 0.8365], ["Si", 0.678, 0.3287, 0.8382], ["O", 0.3299, 0.7293, 0.9614], ["Ca", 0.0519, 0.8902, 0.8397], ["O", 0.0152, 0.8923, 0.9172], ["O", 0.6399, 0.1856, 0.703], ["O", 0.1918, 0.1471, 0.7477], ["Si", 0.3166, 0.9936, 0.6315], ["O", 0.4897, 0.4274, 0.6178], ["O", 0.7554, 0.7832, 0.919], ["O", 0.1173, 0.8865, 0.7633], ["O", 0.8999, 0.4131, 0.782], ["Si", 0.0725, 0.2632, 0.6894], ["O", 0.0672, 0.0593, 0.796], ["O", 0.6747, 0.3208, 0.9643], ["O", 0.5184, 0.0412, 0.9624], ["O", 0.4377, 0.0929, 0.7406], ["O", 0.7925, 0.6036, 0.9648], ["Si", 0.814, 0.4803, 0.9528], ["O", 0.6665, 0.9241, 0.7094], ["N", 0.361, 0.1684, 0.639], ["O", 0.7615, 0.4742, 0.819], ["Ca", 0.1181, 0.5485, 0.713], ["O", 0.0822, 0.3739, 0.6661], ["Si", 0.848, 0.1698, 0.8266], ["O", 0.994, 0.8059, 0.6618], ["Si", 0.2402, 0.7295, 0.8789], ["N", 0.5244, 0.2255, 0.9191], ["Si", 0.6193, 0.763, 0.9352], ["O", 0.6596, 0.8474, 0.9633], ["Si", 0.4726, 0.5976, 0.7632], ["Si", 0.506, 0.7413, 0.8817], ["Ca", 0.8589, 0.5638, 0.6658], ["Ca", 0.6834, 0.8576, 0.7984], ["O", 0.6195, 0.5893, 0.7552], ["Si", 0.8125, 0.2604, 0.7077], ["Si", 0.691, 0.3199, 0.9033], ["O", 0.985, 0.7189, 0.7224], ["O", 0.9364, 0.4648, 0.9667], ["Si", 0.8918, 0.9203, 0.9076], ["N", 0.1605, 0.3512, 0.7173], ["O", 0.881, 0.6798, 0.6167], ["O", 0.6439, 0.3825, 0.7695], ["O", 0.9196, 0.9441, 0.7068], ["N", 0.1679, 0.8475, 0.9582], ["N", 0.2402, 0.425, 0.623], ["N", 0.0853, 0.2969, 0.7732], ["Si", 0.7849, 0.8884, 0.8504], ["O", 0.3715, 0.3478, 0.9136], ["O", 0.4016, 0.7821, 0.8662], ["Si", 0.8738, 0.1891, 0.9286], ["O", 0.7915, 0.4664, 0.9196], ["O", 0.8723, 0.1384, 0.6174], ["O", 0.2568, 0.0781, 0.9241], ["O", 0.8117, 0.1552, 0.7916], ["O", 0.889, 0.4204, 0.6972], ["O", 0.3677, 0.7216, 0.6141], ["O", 0.2864, 0.7796, 0.7038], ["Si", 0.3893, 0.5, 0.9179], ["Si", 0.5298, 0.31, 0.6331], ["N", 0.3785, 0.4163, 0.7562], ["N", 0.7526, 0.0087, 0.8385], ["Si", 0.9969, 0.8319, 0.6295], ["O", 0.2557, 0.0884, 0.8471], ["O", 0.9941, 0.3306, 0.9144], ["O", 0.3134, 0.0877, 0.7922], ["O", 0.4987, 0.6316, 0.6445], ["O", 0.7466, 0.8638, 0.7555], ["O", 0.2093, 0.6289, 0.6601], ["O", 0.7967, 0.9507, 0.6616], ["O", 0.0265, 0.4906, 0.6208], ["O", 0.4764, 0.8379, 0.6612], ["O", 0.8301, 0.8188, 0.8264], ["Si", 0.1724, 0.0459, 0.774], ["Ca", 0.109, 0.9287, 0.6991], ["Si", 0.3843, 0.233, 0.9319], ["N", 0.3987, 0.393, 0.6704], ["Si", 0.5045, 0.7738, 0.6333], ["O", 0.5428, 0.8117, 0.9123], ["O", 0.6425, 0.3027, 0.6144], ["N", 0.5182, 0.2277, 0.8262], ["Ca", 0.3485, 0.0303, 0.8806], ["O", 0.6375, 0.7667, 0.864], ["O", 0.4242, 0.5692, 0.8869], ["O", 0.141, 0.1643, 0.6754]]}, "structure_after_r2scan": {"lattice_angstrom": [[9.567, 5.524, 0.0], [-9.567, 5.524, 0.0], [0.0, 0.0, 48.397]], "sites_fractional": [["Ga", 0.003, 0.4999, 0.5827], ["Ga", 0.1652, 0.8383, 0.5794], ["Ga", 0.9963, 0.9953, 0.5797], ["Ga", 0.1759, 0.3483, 0.5854], ["Ga", 0.3372, 0.6736, 0.5782], ["Ga", 0.3306, 0.1619, 0.5752], ["Ga", 0.5017, 0.4942, 0.5786], ["Ga", 0.6626, 0.8354, 0.5785], ["Ga", 0.4976, 0.9985, 0.5799], ["Ga", 0.6682, 0.3274, 0.5785], ["Ga", 0.8373, 0.6657, 0.5799], ["Ga", 0.8393, 0.1638, 0.5816], ["N", 0.1647, 0.6684, 0.5674], ["N", 0.3329, 0.9998, 0.5643], ["N", 0.1655, 0.1716, 0.57], ["N", 0.339, 0.5032, 0.5668], ["N", 0.5004, 0.838, 0.5641], ["N", 0.4996, 0.3287, 0.5654], ["N", 0.667, 0.664, 0.5678], ["N", 0.8349, 0.9984, 0.5655], ["N", 0.6713, 0.1622, 0.5672], ["N", 0.8355, 0.4971, 0.5674], ["N", 0.9975, 0.8334, 0.5649], ["N", 0.006, 0.3346, 0.5686], ["Ga", 0.1656, 0.6666, 0.5268], ["Ga", 0.3334, 0.9988, 0.5249], ["Ga", 0.1649, 0.168, 0.5269], ["Ga", 0.3334, 0.5001, 0.5265], ["Ga", 0.5001, 0.8344, 0.5252], ["Ga", 0.5008, 0.3333, 0.5251], ["Ga", 0.6673, 0.6669, 0.5266], ["Ga", 0.8334, 0.0002, 0.526], ["Ga", 0.6676, 0.1649, 0.5267], ["Ga", 0.8349, 0.5001, 0.5267], ["Ga", 0.9997, 0.8335, 0.5256], ["Ga", 0.001, 0.3336, 0.5277], ["N", 0.0, 0.5, 0.5129], ["N", 0.1667, 0.8333, 0.5129], ["N", 0.0, 0.0, 0.5129], ["N", 0.1667, 0.3333, 0.5129], ["N", 0.3333, 0.6667, 0.5129], ["N", 0.3333, 0.1667, 0.5129], ["N", 0.5, 0.5, 0.5129], ["N", 0.6667, 0.8333, 0.5129], ["N", 0.5, 0.0, 0.5129], ["N", 0.6667, 0.3333, 0.5129], ["N", 0.8333, 0.6667, 0.5129], ["N", 0.8333, 0.1667, 0.5129], ["Ga", 0.0, 0.5, 0.4724], ["Ga", 0.1667, 0.8333, 0.4724], ["Ga", 0.0, 0.0, 0.4724], ["Ga", 0.1667, 0.3333, 0.4724], ["Ga", 0.3333, 0.6667, 0.4724], ["Ga", 0.3333, 0.1667, 0.4724], ["Ga", 0.5, 0.5, 0.4724], ["Ga", 0.6667, 0.8333, 0.4724], ["Ga", 0.5, 0.0, 0.4724], ["Ga", 0.6667, 0.3333, 0.4724], ["Ga", 0.8333, 0.6667, 0.4724], ["Ga", 0.8333, 0.1667, 0.4724], ["N", 0.1667, 0.6667, 0.4592], ["N", 0.3333, 1.0, 0.4592], ["N", 0.1667, 0.1667, 0.4592], ["N", 0.3333, 0.5, 0.4592], ["N", 0.5, 0.8333, 0.4592], ["N", 0.5, 0.3333, 0.4592], ["N", 0.6667, 0.6667, 0.4592], ["N", 0.8333, 1.0, 0.4592], ["N", 0.6667, 0.1667, 0.4592], ["N", 0.8333, 0.5, 0.4592], ["N", 0.0, 0.8333, 0.4592], ["N", 1.0, 0.3333, 0.4592], ["Ga", 0.1667, 0.6667, 0.4187], ["Ga", 0.3333, 1.0, 0.4187], ["Ga", 0.1667, 0.1667, 0.4187], ["Ga", 0.3333, 0.5, 0.4187], ["Ga", 0.5, 0.8333, 0.4187], ["Ga", 0.5, 0.3333, 0.4187], ["Ga", 0.6667, 0.6667, 0.4187], ["Ga", 0.8333, 1.0, 0.4187], ["Ga", 0.6667, 0.1667, 0.4187], ["Ga", 0.8333, 0.5, 0.4187], ["Ga", 0.0, 0.8333, 0.4187], ["Ga", 1.0, 0.3333, 0.4187], ["N", 0.0, 0.5, 0.4055], ["N", 0.1667, 0.8333, 0.4055], ["N", 0.0, 0.0, 0.4055], ["N", 0.1667, 0.3333, 0.4055], ["N", 0.3333, 0.6667, 0.4055], ["N", 0.3333, 0.1667, 0.4055], ["N", 0.5, 0.5, 0.4055], ["N", 0.6667, 0.8333, 0.4055], ["N", 0.5, 0.0, 0.4055], ["N", 0.6667, 0.3333, 0.4055], ["N", 0.8333, 0.6667, 0.4055], ["N", 0.8333, 0.1667, 0.4055], ["Ga", 0.0, 0.5, 0.3651], ["Ga", 0.1667, 0.8333, 0.3651], ["Ga", 0.0, 0.0, 0.3651], ["Ga", 0.1667, 0.3333, 0.3651], ["Ga", 0.3333, 0.6667, 0.3651], ["Ga", 0.3333, 0.1667, 0.3651], ["Ga", 0.5, 0.5, 0.3651], ["Ga", 0.6667, 0.8333, 0.3651], ["Ga", 0.5, 0.0, 0.3651], ["Ga", 0.6667, 0.3333, 0.3651], ["Ga", 0.8333, 0.6667, 0.3651], ["Ga", 0.8333, 0.1667, 0.3651], ["N", 0.1667, 0.6667, 0.3519], ["N", 0.3333, 1.0, 0.3519], ["N", 0.1667, 0.1667, 0.3519], ["N", 0.3333, 0.5, 0.3519], ["N", 0.5, 0.8333, 0.3519], ["N", 0.5, 0.3333, 0.3519], ["N", 0.6667, 0.6667, 0.3519], ["N", 0.8333, 1.0, 0.3519], ["N", 0.6667, 0.1667, 0.3519], ["N", 0.8333, 0.5, 0.3519], ["N", 0.0, 0.8333, 0.3519], ["N", 1.0, 0.3333, 0.3519], ["H", 0.3333, 1.0, 0.3308], ["H", 0.1667, 0.1667, 0.3308], ["H", 0.3333, 0.5, 0.3308], ["H", 0.5, 0.8333, 0.3308], ["H", 0.6667, 0.6667, 0.3308], ["H", 0.6667, 0.1667, 0.3308], ["H", 0.8333, 0.5, 0.3308], ["H", 0.0, 0.8333, 0.3308], ["H", 1.0, 0.3333, 0.3308], ["Ga", 0.9937, 0.4989, 0.0015], ["Ga", 0.1623, 0.8327, 0.9968], ["Ga", 0.0019, 0.9989, 0.9993], ["Ga", 0.1659, 0.3334, 0.0051], ["Ga", 0.3305, 0.6774, 0.9968], ["Ga", 0.3338, 0.171, 0.9983], ["Ga", 0.5017, 0.4994, 0.0031], ["Ga", 0.6638, 0.8348, 0.9998], ["Ga", 0.4988, 0.0015, 0.9994], ["Ga", 0.6675, 0.3298, 0.0032], ["Ga", 0.8298, 0.6603, 0.0004], ["Ga", 0.8358, 0.1665, 0.9982], ["N", 0.1626, 0.6667, 0.0127], ["N", 0.3304, 0.0025, 0.0119], ["N", 0.1687, 0.1693, 0.0137], ["N", 0.3346, 0.5058, 0.0104], ["N", 0.4972, 0.8351, 0.0131], ["N", 0.5008, 0.3342, 0.0141], ["N", 0.6648, 0.6674, 0.0131], ["N", 0.8352, 0.9994, 0.0123], ["N", 0.6696, 0.1637, 0.0137], ["N", 0.8287, 0.4975, 0.0161], ["N", 0.996, 0.8294, 0.0127], ["N", 0.0004, 0.3333, 0.0136], ["Ga", 0.1662, 0.6677, 0.0528], ["Ga", 0.3326, 0.9998, 0.0525], ["Ga", 0.167, 0.1654, 0.054], ["Ga", 0.334, 0.5028, 0.0537], ["Ga", 0.4996, 0.8341, 0.0531], ["Ga", 0.4999, 0.3325, 0.0543], ["Ga", 0.668, 0.668, 0.0538], ["Ga", 0.834, 0.0001, 0.0528], ["Ga", 0.6671, 0.1652, 0.0536], ["Ga", 0.8329, 0.5002, 0.0549], ["Ga", 0.0001, 0.8325, 0.0529], ["Ga", 0.9981, 0.333, 0.0541], ["N", 0.0, 0.5, 0.0669], ["N", 0.1667, 0.8333, 0.0669], ["N", 0.0, 0.0, 0.0669], ["N", 0.1667, 0.3333, 0.0669], ["N", 0.3333, 0.6667, 0.0669], ["N", 0.3333, 0.1667, 0.0669], ["N", 0.5, 0.5, 0.0669], ["N", 0.6667, 0.8333, 0.0669], ["N", 0.5, 0.0, 0.0669], ["N", 0.6667, 0.3333, 0.0669], ["N", 0.8333, 0.6667, 0.0669], ["N", 0.8333, 0.1667, 0.0669], ["Ga", 0.0, 0.5, 0.1073], ["Ga", 0.1667, 0.8333, 0.1073], ["Ga", 0.0, 0.0, 0.1073], ["Ga", 0.1667, 0.3333, 0.1073], ["Ga", 0.3333, 0.6667, 0.1073], ["Ga", 0.3333, 0.1667, 0.1073], ["Ga", 0.5, 0.5, 0.1073], ["Ga", 0.6667, 0.8333, 0.1073], ["Ga", 0.5, 0.0, 0.1073], ["Ga", 0.6667, 0.3333, 0.1073], ["Ga", 0.8333, 0.6667, 0.1073], ["Ga", 0.8333, 0.1667, 0.1073], ["N", 0.1667, 0.6667, 0.1206], ["N", 0.3333, 1.0, 0.1206], ["N", 0.1667, 0.1667, 0.1206], ["N", 0.3333, 0.5, 0.1206], ["N", 0.5, 0.8333, 0.1206], ["N", 0.5, 0.3333, 0.1206], ["N", 0.6667, 0.6667, 0.1206], ["N", 0.8333, 1.0, 0.1206], ["N", 0.6667, 0.1667, 0.1206], ["N", 0.8333, 0.5, 0.1206], ["N", 0.0, 0.8333, 0.1206], ["N", 1.0, 0.3333, 0.1206], ["Ga", 0.1667, 0.6667, 0.161], ["Ga", 0.3333, 1.0, 0.161], ["Ga", 0.1667, 0.1667, 0.161], ["Ga", 0.3333, 0.5, 0.161], ["Ga", 0.5, 0.8333, 0.161], ["Ga", 0.5, 0.3333, 0.161], ["Ga", 0.6667, 0.6667, 0.161], ["Ga", 0.8333, 1.0, 0.161], ["Ga", 0.6667, 0.1667, 0.161], ["Ga", 0.8333, 0.5, 0.161], ["Ga", 0.0, 0.8333, 0.161], ["Ga", 1.0, 0.3333, 0.161], ["N", 0.0, 0.5, 0.1742], ["N", 0.1667, 0.8333, 0.1742], ["N", 0.0, 0.0, 0.1742], ["N", 0.1667, 0.3333, 0.1742], ["N", 0.3333, 0.6667, 0.1742], ["N", 0.3333, 0.1667, 0.1742], ["N", 0.5, 0.5, 0.1742], ["N", 0.6667, 0.8333, 0.1742], ["N", 0.5, 0.0, 0.1742], ["N", 0.6667, 0.3333, 0.1742], ["N", 0.8333, 0.6667, 0.1742], ["N", 0.8333, 0.1667, 0.1742], ["Ga", 0.0, 0.5, 0.2147], ["Ga", 0.1667, 0.8333, 0.2147], ["Ga", 0.0, 0.0, 0.2147], ["Ga", 0.1667, 0.3333, 0.2147], ["Ga", 0.3333, 0.6667, 0.2147], ["Ga", 0.3333, 0.1667, 0.2147], ["Ga", 0.5, 0.5, 0.2147], ["Ga", 0.6667, 0.8333, 0.2147], ["Ga", 0.5, 0.0, 0.2147], ["Ga", 0.6667, 0.3333, 0.2147], ["Ga", 0.8333, 0.6667, 0.2147], ["Ga", 0.8333, 0.1667, 0.2147], ["N", 0.1667, 0.6667, 0.2279], ["N", 0.3333, 1.0, 0.2279], ["N", 0.1667, 0.1667, 0.2279], ["N", 0.3333, 0.5, 0.2279], ["N", 0.5, 0.8333, 0.2279], ["N", 0.5, 0.3333, 0.2279], ["N", 0.6667, 0.6667, 0.2279], ["N", 0.8333, 1.0, 0.2279], ["N", 0.6667, 0.1667, 0.2279], ["N", 0.8333, 0.5, 0.2279], ["N", 0.0, 0.8333, 0.2279], ["N", 1.0, 0.3333, 0.2279], ["H", 0.3333, 1.0, 0.249], ["H", 0.1667, 0.1667, 0.249], ["H", 0.3333, 0.5, 0.249], ["H", 0.5, 0.8333, 0.249], ["H", 0.6667, 0.6667, 0.249], ["H", 0.6667, 0.1667, 0.249], ["H", 0.8333, 0.5, 0.249], ["H", 0.0, 0.8333, 0.249], ["H", 1.0, 0.3333, 0.249], ["O", 0.8719, 0.0423, 0.9172], ["Si", 0.5956, 0.8605, 0.7421], ["O", 0.869, 0.6177, 0.7717], ["Si", 0.8955, 0.2563, 0.7717], ["O", 0.2866, 0.9111, 0.6607], ["Si", 0.1165, 0.9463, 0.942], ["O", 0.9375, 0.9449, 0.6189], ["Si", 0.1331, 0.481, 0.641], ["N", 0.7167, 0.1866, 0.9187], ["O", 0.8903, 0.909, 0.8744], ["O", 0.8605, 0.1654, 0.9617], ["Ca", 0.7724, 0.7323, 0.7301], ["Si", 0.2176, 0.7403, 0.9402], ["O", 0.4475, 0.011, 0.6152], ["Si", 0.3874, 0.4694, 0.6395], ["Si", 0.5956, 0.1669, 0.943], ["Ca", 0.2136, 0.4224, 0.8469], ["O", 0.1733, 0.8007, 0.8609], ["O", 0.3711, 0.2487, 0.9637], ["Si", 0.5169, 0.4093, 0.7506], ["O", 0.6701, 0.605, 0.6915], ["N", 0.1435, 0.5403, 0.8805], ["Si", 0.8003, 0.9879, 0.695], ["O", 0.456, 0.6946, 0.7395], ["Si", 0.5496, 0.4486, 0.6877], ["Si", 0.2955, 0.2125, 0.6697], ["O", 0.6133, 0.3853, 0.6632], ["Si", 0.8092, 0.9807, 0.6304], ["Si", 0.4865, 0.1842, 0.7139], ["N", 0.0037, 0.2325, 0.8301], ["O", 0.6757, 0.3551, 0.8718], ["N", 0.2667, 0.2839, 0.8155], ["Si", 0.3143, 0.7878, 0.6718], ["O", 0.3453, 0.137, 0.6929], ["N", 0.8741, 0.1644, 0.693], ["Si", 0.7783, 0.4614, 0.7856], ["O", 0.0674, 0.0216, 0.9644], ["N", 0.6528, 0.869, 0.6159], ["O", 0.0877, 0.5885, 0.9316], ["O", 0.8115, 0.2198, 0.7423], ["Si", 0.1067, 0.4776, 0.9124], ["O", 0.2767, 0.8064, 0.9093], ["Si", 0.0105, 0.6994, 0.7521], ["N", 0.5305, 0.3577, 0.718], ["O", 0.501, 0.5714, 0.9394], ["O", 0.1165, 0.6425, 0.7533], ["N", 0.1581, 0.9077, 0.6148], ["Si", 0.0963, 0.2083, 0.8055], ["Si", 0.3296, 0.1748, 0.8221], ["Ca", 0.3206, 0.8459, 0.747], ["O", 0.4458, 0.644, 0.7934], ["O", 0.2344, 0.4709, 0.9294], ["Si", 0.1801, 0.2871, 0.7478], ["O", 0.5367, 0.9365, 0.7621], ["Ca", 0.5455, 0.1273, 0.7818], ["O", 0.764, 0.253, 0.8364], ["Si", 0.661, 0.3162, 0.8383], ["O", 0.3233, 0.7214, 0.9611], ["Ca", 0.03, 0.8695, 0.8404], ["O", 0.0027, 0.8818, 0.9177], ["O", 0.6277, 0.1843, 0.7028], ["O", 0.1739, 0.1292, 0.7476], ["Si", 0.3155, 0.9964, 0.632], ["O", 0.4839, 0.4277, 0.6179], ["O", 0.7426, 0.7646, 0.919], ["O", 0.1021, 0.8699, 0.7621], ["O", 0.8736, 0.3893, 0.7814], ["Si", 0.0552, 0.2537, 0.6891], ["O", 0.0503, 0.0389, 0.7961], ["O", 0.6667, 0.3157, 0.964], ["O", 0.5109, 0.0365, 0.9624], ["O", 0.423, 0.0883, 0.7403], ["O", 0.7886, 0.5977, 0.9648], ["Si", 0.8079, 0.4734, 0.9523], ["O", 0.647, 0.9165, 0.7105], ["N", 0.3589, 0.1711, 0.6392], ["O", 0.7397, 0.4586, 0.8181], ["Ca", 0.1239, 0.5368, 0.7126], ["O", 0.0749, 0.3744, 0.667], ["Si", 0.8282, 0.1527, 0.8282], ["O", 0.9934, 0.8132, 0.6628], ["Si", 0.2264, 0.7146, 0.8786], ["N", 0.5177, 0.2216, 0.9189], ["Si", 0.6049, 0.7416, 0.9349], ["O", 0.6434, 0.8242, 0.9632], ["Si", 0.449, 0.5834, 0.7642], ["Si", 0.4909, 0.7225, 0.8814], ["Ca", 0.8598, 0.5825, 0.6773], ["Ca", 0.6526, 0.8487, 0.8003], ["O", 0.5978, 0.5772, 0.7572], ["Si", 0.7987, 0.2515, 0.7093], ["Si", 0.6828, 0.3136, 0.903], ["O", 0.9643, 0.7111, 0.7208], ["O", 0.9258, 0.4528, 0.9671], ["Si", 0.8769, 0.9045, 0.9077], ["N", 0.1419, 0.332, 0.7175], ["O", 0.8817, 0.6832, 0.6167], ["O", 0.6209, 0.3664, 0.7696], ["O", 0.8998, 0.9393, 0.709], ["N", 0.1569, 0.8341, 0.958], ["N", 0.2339, 0.4242, 0.6232], ["N", 0.0609, 0.2725, 0.7735], ["Si", 0.7666, 0.8751, 0.851], ["O", 0.3482, 0.3269, 0.9128], ["O", 0.389, 0.7671, 0.8661], ["Si", 0.8618, 0.176, 0.9283], ["O", 0.787, 0.4598, 0.9193], ["O", 0.8687, 0.1369, 0.6181], ["O", 0.2507, 0.062, 0.924], ["O", 0.7881, 0.1323, 0.7931], ["O", 0.8843, 0.4165, 0.7023], ["O", 0.3662, 0.7243, 0.6139], ["O", 0.2807, 0.7741, 0.7039], ["Si", 0.3737, 0.4816, 0.9175], ["Si", 0.5286, 0.315, 0.6343], ["N", 0.3569, 0.4028, 0.7564], ["N", 0.7275, 0.9953, 0.8417], ["Si", 0.9952, 0.8324, 0.6304], ["O", 0.2328, 0.0652, 0.8462], ["O", 0.9864, 0.3155, 0.9147], ["O", 0.2996, 0.0726, 0.7918], ["O", 0.4948, 0.6311, 0.6442], ["O", 0.7199, 0.8563, 0.7577], ["O", 0.2049, 0.6286, 0.6596], ["O", 0.7866, 0.9429, 0.6624], ["O", 0.0223, 0.4878, 0.6203], ["O", 0.4721, 0.8368, 0.6615], ["O", 0.8125, 0.8126, 0.8258], ["Si", 0.1566, 0.0296, 0.774], ["Ca", 0.0943, 0.9398, 0.7016], ["Si", 0.3722, 0.2192, 0.9309], ["N", 0.3884, 0.3922, 0.6706], ["Si", 0.5011, 0.774, 0.6336], ["O", 0.5273, 0.7903, 0.9124], ["O", 0.6395, 0.3067, 0.6152], ["N", 0.496, 0.2076, 0.829], ["Ca", 0.3601, 0.0211, 0.873], ["O", 0.622, 0.7459, 0.864], ["O", 0.4081, 0.5508, 0.8867], ["O", 0.1284, 0.1588, 0.6744]]}, "definitions": "The barrier for holes is the channel's valence edge less the insulator's, and that for electrons is the insulator's conduction edge less the channel's. By our own rule, the glass's valence edge passes over one filled level for every 20 anions, which in oxides usually puts it 0.2 to 0.7 eV under the highest, and with nitrogen can put it further. Its conduction edge passes over up to as many empty levels that are spread over fewer than ten atoms.", "notes_on_the_results": {"why_null": "Most of this design's stacks have no gap, so charge can cross their interfaces and pin the line-up. The mean barriers are left null, as are those of each stack with no gap."}, "run_times": ["r²SCAN and HSE06 on the channel's crystal (4 atoms): 11 s on 16 vCPUs (Intel Xeon).", "melt, quench and vibrations of the glass with PET-MAD, 6 runs (119 atoms): 2,065 to 2,385 s each on 4 vCPUs (AMD EPYC).", "r²SCAN relaxation of the glass in the DFT code, 6 runs (119 atoms): 214 to 523 s each on 16 vCPUs (Intel Xeon).", "levels of the glass in the DFT code, once with HSE06 and twice with dielectric-dependent PBE0, 6 runs (119 atoms): 252 to 469 s each on 16 vCPUs (Intel Xeon).", "melt and quench of the insulator on the channel with PET-MAD, 10 runs (308 atoms): 1,116 to 2,116 s each on 16 vCPUs (AMD EPYC, Intel Xeon).", "r²SCAN relaxation of the stack in the DFT code, 10 runs (398 atoms): 508 to 1,209 s each on 16 vCPUs (Intel Xeon)."]}